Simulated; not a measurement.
{"formula": "Ca4FeAl5Si6O24(OH)2", "space_group": "Pm", "property": "electric field gradients and quadrupole couplings", "method": {"name": "r²SCAN+U (U = 2.5 eV on Fe)", "program": "dft", "known_error": "In our tests on 74 crystals, none a known magnet or with a U, 83 quadrupole couplings lay typically 10% from the measured ones, but small ones can be far off, and in four salts with nearly degenerate d orbitals Fe's Mössbauer splittings were mostly 1.6 to 3 times too large."}, "notes": ["The gradients are for atoms at rest. Vzz is the tensor's principal value of largest size. A coupling is the size of eQVzz/h, for the isotope's tabulated quadrupole moment Q (Stone, IAEA, INDC(NDS)-0833, 2021). A site's number counts its element's sites in the structure's order.", "The gradients are those of the magnetic state, whose order, uneven filling of the orbitals or slight distortion can give a site a gradient or an asymmetry that the structure's symmetry forbids. Where it makes a site's atoms differ, the largest is given. An NQR line leaves out the hyperfine field of that order, which would split it.", "Our tests had no ²H. Where water or a CH₃, NH₃ or NH₄ group turns, a measured coupling is an average, and can be far smaller.", "The remaining notes are on the crystal's structure and ground state.", "In our tests on oxides, the gap in r²SCAN with a U missed measured ones by 0.5 eV on average, and was about as often too wide as too narrow.", "r²SCAN+U can choose the wrong magnetic order, or give one to a crystal that really has none."], "caution": "Some of these results are doubtful; see the notes after them.", "values": {"sites": {"Ca1": {"Vzz_1e21_V_per_m2": -5.17, "asymmetry": 0.09, "isotope": "43Ca", "quadrupole_coupling_size_MHz": 5.1, "highest_NQR_line_MHz": 1.09}, "Ca2": {"Vzz_1e21_V_per_m2": -4.63, "asymmetry": 0.16, "isotope": "43Ca", "quadrupole_coupling_size_MHz": 4.57, "highest_NQR_line_MHz": 0.976}, "Ca3": {"Vzz_1e21_V_per_m2": -4.79, "asymmetry": 0.18, "isotope": "43Ca", "quadrupole_coupling_size_MHz": 4.72, "highest_NQR_line_MHz": 1.01}, "Ca4": {"Vzz_1e21_V_per_m2": -4.99, "asymmetry": 0.12, "isotope": "43Ca", "quadrupole_coupling_size_MHz": 4.92, "highest_NQR_line_MHz": 1.05}, "Fe": {"Vzz_1e21_V_per_m2": -9.9, "asymmetry": 0.36}, "Al1": {"Vzz_1e21_V_per_m2": -4.37, "asymmetry": 0.36, "Vzz_axis": "towards a neighbouring O", "isotope": "27Al", "quadrupole_coupling_size_MHz": 15.5, "highest_NQR_line_MHz": 4.53}, "Al2": {"Vzz_1e21_V_per_m2": -2.92, "asymmetry": 0.28, "Vzz_axis": "towards a neighbouring O", "isotope": "27Al", "quadrupole_coupling_size_MHz": 10.4, "highest_NQR_line_MHz": 3.06}, "Al3": {"Vzz_1e21_V_per_m2": 1.69, "asymmetry": 0.38, "Vzz_axis": "towards a neighbouring O", "isotope": "27Al", "quadrupole_coupling_size_MHz": 6.0, "highest_NQR_line_MHz": 1.75}, "H1": {"Vzz_1e21_V_per_m2": 3.6, "asymmetry": 0.03, "isotope": "2H", "quadrupole_coupling_size_MHz": 0.249, "highest_NQR_line_MHz": 0.189}, "H2": {"Vzz_1e21_V_per_m2": 3.6, "asymmetry": 0.03, "isotope": "2H", "quadrupole_coupling_size_MHz": 0.249, "highest_NQR_line_MHz": 0.189}, "Si1": {"Vzz_1e21_V_per_m2": -3.17, "asymmetry": 0.84}, "Si2": {"Vzz_1e21_V_per_m2": 2.41, "asymmetry": 0.55}, "Si3": {"Vzz_1e21_V_per_m2": 2.11, "asymmetry": 0.43}, "Si4": {"Vzz_1e21_V_per_m2": 2.37, "asymmetry": 0.97}, "Si5": {"Vzz_1e21_V_per_m2": -3.22, "asymmetry": 0.66}, "Si6": {"Vzz_1e21_V_per_m2": 1.88, "asymmetry": 0.08}, "O1": {"Vzz_1e21_V_per_m2": 3.72, "asymmetry": 0.61, "isotope": "17O", "quadrupole_coupling_size_MHz": 2.3, "highest_NQR_line_MHz": 0.649}, "O2": {"Vzz_1e21_V_per_m2": 5.1, "asymmetry": 0.53, "isotope": "17O", "quadrupole_coupling_size_MHz": 3.16, "highest_NQR_line_MHz": 0.903}, "O3": {"Vzz_1e21_V_per_m2": 8.24, "asymmetry": 0.06, "isotope": "17O", "quadrupole_coupling_size_MHz": 5.1, "highest_NQR_line_MHz": 1.53}, "O4": {"Vzz_1e21_V_per_m2": 6.31, "asymmetry": 0.76, "isotope": "17O", "quadrupole_coupling_size_MHz": 3.9, "highest_NQR_line_MHz": 1.07}, "O5": {"Vzz_1e21_V_per_m2": 5.38, "asymmetry": 0.75, "isotope": "17O", "quadrupole_coupling_size_MHz": 3.33, "highest_NQR_line_MHz": 0.918}, "O6": {"Vzz_1e21_V_per_m2": -1.66, "asymmetry": 0.58, "isotope": "17O", "quadrupole_coupling_size_MHz": 1.02, "highest_NQR_line_MHz": 0.291}, "O7": {"Vzz_1e21_V_per_m2": 11.7, "asymmetry": 0.35, "isotope": "17O", "quadrupole_coupling_size_MHz": 7.25, "highest_NQR_line_MHz": 2.13}, "O8": {"Vzz_1e21_V_per_m2": 8.12, "asymmetry": 0.04, "isotope": "17O", "quadrupole_coupling_size_MHz": 5.03, "highest_NQR_line_MHz": 1.51}, "O9": {"Vzz_1e21_V_per_m2": 6.46, "asymmetry": 0.33, "isotope": "17O", "quadrupole_coupling_size_MHz": 4.0, "highest_NQR_line_MHz": 1.18}, "O10": {"Vzz_1e21_V_per_m2": 3.85, "asymmetry": 0.46, "isotope": "17O", "quadrupole_coupling_size_MHz": 2.38, "highest_NQR_line_MHz": 0.689}, "O11": {"Vzz_1e21_V_per_m2": 11.6, "asymmetry": 0.36, "isotope": "17O", "quadrupole_coupling_size_MHz": 7.21, "highest_NQR_line_MHz": 2.11}, "O12": {"Vzz_1e21_V_per_m2": -2.07, "asymmetry": 0.54, "isotope": "17O", "quadrupole_coupling_size_MHz": 1.28, "highest_NQR_line_MHz": 0.366}, "O13": {"Vzz_1e21_V_per_m2": 5.74, "asymmetry": 0.71, "isotope": "17O", "quadrupole_coupling_size_MHz": 3.55, "highest_NQR_line_MHz": 0.986}, "O14": {"Vzz_1e21_V_per_m2": 6.23, "asymmetry": 0.87, "isotope": "17O", "quadrupole_coupling_size_MHz": 3.85, "highest_NQR_line_MHz": 1.04}, "O15": {"Vzz_1e21_V_per_m2": 5.19, "asymmetry": 0.79, "isotope": "17O", "quadrupole_coupling_size_MHz": 3.21, "highest_NQR_line_MHz": 0.878}, "O16": {"Vzz_1e21_V_per_m2": 6.18, "asymmetry": 0.51, "isotope": "17O", "quadrupole_coupling_size_MHz": 3.83, "highest_NQR_line_MHz": 1.1}, "O17": {"Vzz_1e21_V_per_m2": 5.06, "asymmetry": 0.52, "isotope": "17O", "quadrupole_coupling_size_MHz": 3.13, "highest_NQR_line_MHz": 0.897}, "O18": {"Vzz_1e21_V_per_m2": 4.96, "asymmetry": 0.18, "isotope": "17O", "quadrupole_coupling_size_MHz": 3.07, "highest_NQR_line_MHz": 0.915}, "O19": {"Vzz_1e21_V_per_m2": 5.43, "asymmetry": 0.08, "isotope": "17O", "quadrupole_coupling_size_MHz": 3.36, "highest_NQR_line_MHz": 1.01}, "O20": {"Vzz_1e21_V_per_m2": 4.77, "asymmetry": 0.58, "isotope": "17O", "quadrupole_coupling_size_MHz": 2.95, "highest_NQR_line_MHz": 0.837}}}, "structure": {"cell": {"a": 8.893, "b": 5.611, "c": 10.14, "beta": 115.39}, "sites": [["Ca", "1a", 0, 0, 0], ["Ca", "1a", 0.1523, 0, 0.7313], ["Ca", "1b", 0.3715, 0.5, 0.5821], ["Ca", "1b", 0.5151, 0.5, 0.306], ["Fe", "1a", 0.0529, 0, 0.379], ["Al", "1b", 0.4726, 0.5, 0.9304], ["Al", "2c", 0.7582, 0.2503, 0.1542], ["Al", "2c", 0.7634, 0.2508, 0.6566], ["H", "1a", 0.8128, 0, 0.4784], ["H", "1b", 0.7099, 0.5, 0.8348], ["Si", "1a", 0.4208, 0, 0.1058], ["Si", "1a", 0.4472, 0, 0.4322], ["Si", "1a", 0.578, 0, 0.839], ["Si", "1b", 0.0855, 0.5, 0.8824], ["Si", "1b", 0.0988, 0.5, 0.2033], ["Si", "1b", 0.9431, 0.5, 0.4735], ["O", "1a", 0.2426, 0, 0.9751], ["O", "1a", 0.2887, 0, 0.4673], ["O", "1a", 0.3937, 0, 0.2563], ["O", "1a", 0.6985, 0, 0.7523], ["O", "1a", 0.7206, 0, 0.0117], ["O", "1a", 0.8074, 0, 0.2843], ["O", "1a", 0.8424, 0, 0.5827], ["O", "1b", 0.1335, 0.5, 0.0573], ["O", "1b", 0.251, 0.5, 0.8583], ["O", "1b", 0.2744, 0.5, 0.338], ["O", "1b", 0.6836, 0.5, 0.7311], ["O", "1b", 0.7021, 0.5, 0.0234], ["O", "1b", 0.8012, 0.5, 0.3001], ["O", "1b", 0.8252, 0.5, 0.5609], ["O", "2c", 0.0643, 0.2684, 0.5132], ["O", "2c", 0.4619, 0.2375, 0.8052], ["O", "2c", 0.5235, 0.2472, 0.1088], ["O", "2c", 0.5565, 0.2383, 0.4979], ["O", "2c", 0.9726, 0.2645, 0.8131], ["O", "2c", 0.9914, 0.2562, 0.1949]], "relaxed_in": "r²SCAN+U (U = 2.5 eV on Fe)", "starting_structure": "a calculated one from the Materials Project"}, "ground_state": {"method": "r²SCAN+U", "program": "dft", "energy_above_hull_meV_per_atom": 2, "magnetic_order": "antiferromagnetic"}, "notes_on_the_results": {"notes": ["By Löwdin's projections, Al1's p orbital along the axis of Vzz holds 0.43 electrons, and the two across it 0.40 each on average; Al2's p orbital along the axis of Vzz holds 0.44 electrons, and the two across it 0.42 each on average; Al3's p orbital along the axis of Vzz holds 0.40 electrons, and the two across it 0.43 each on average. These counts move charge from anions to cations, so they compare only between sites with like neighbours, and to about 0.03 electron. In our tests an imbalance of under 0.2 electron followed the gradient poorly.", "Where the asymmetry is near 1, Vzz's sign and axis say little."]}, "run_times": {"this_property": ["r²SCAN+U single point with electric field gradients (88 atoms, 48 k-points, spin-polarised): 6.2 min on 16 vCPUs (Intel Xeon).", "r²SCAN+U single point (88 atoms, 48 k-points, spin-polarised): 17 min on 16 vCPUs (Intel Xeon).", "Together these used 6.2 vCPU-hours."]}}